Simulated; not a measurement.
{"formula": "YNb3(PO4)6", "space_group": "R3", "property": "band gap under pressure", "method": {"name": "r²SCAN, from cells of slightly less and more volume with the shape and atoms relaxed, at 0 K", "program": "dft", "known_error": "In our tests of r²SCAN on nine mostly stiff crystals without moments, the gap's dE/d ln V was on average 1.0 eV from the measured one and its dE/dP 7 meV per GPa, though a soft crystal's error per GPa can be many times that."}, "notes": ["The remaining notes are on the crystal's structure and ground state.", "In a wide-gap oxide of Ti, V, Nb, Ta, Mo or W, the gap in r²SCAN is typically 0 to 15% below the measured edge of absorption, by our tests."], "structure": {"cell": {"a": 8.778, "c": 22.392}, "sites": [["Y", "3a", 0, 0, -0.0001], ["Nb", "3a", 0, 0, 0.222], ["Nb", "3a", 0, 0, 0.5038], ["Nb", "3a", 0, 0, 0.7222], ["P", "9b", 0.0475, 0.3802, 0.7804], ["P", "9b", 0.0708, 0.6871, 0.2799], ["O", "9b", 0.0126, 0.1974, 0.4593], ["O", "9b", 0.0284, 0.8375, 0.2734], ["O", "9b", 0.0532, 0.2074, 0.7702], ["O", "9b", 0.055, 0.2235, 0.0607], ["O", "9b", 0.1546, 0.7287, 0.6171], ["O", "9b", 0.1587, 0.4705, 0.8367], ["O", "9b", 0.1749, 0.6983, 0.2236], ["O", "9b", 0.1905, 0.7279, 0.3352]], "relaxed_in": "r²SCAN", "starting_structure": "a guess, made by putting other elements into another crystal's structure, and relaxing or resizing it with learned potentials"}, "values": {"gap_slope_with_pressure_meV_per_GPa": 54.3, "gap_slope_with_log_volume_eV": -2.96, "least_direct_gap_slope_with_log_volume_eV": -3.37, "hydrostatic_bulk_modulus_GPa": 54.6}, "ground_state": {"method": "r²SCAN", "program": "dft", "energy_above_hull_meV_per_atom": 0, "band_gap_eV": 3.51, "magnetic_order": "none"}, "notes_on_the_results": {"notes": ["With 2% less and more volume (steps of 0.02 in ln V), and the shape and atoms relaxed, the pressure changes by +1.09 and −1.10 GPa, which is a bulk modulus of 54.6 GPa. Each 1% of volume changes a by 0.18% and c by 0.64%.", "The r²SCAN gap changes by +55 meV when squeezed and by −63 meV when stretched, so dE/d ln V is −2.96 eV and dE/dP is 54.3 meV per GPa.", "The least direct gap changes by +64 meV when squeezed and by −71 meV when stretched, so its dE/d ln V is −3.37 eV and its dE/dP is 61.8 meV per GPa."]}, "run_times": {"this_property": ["r²SCAN relaxation in a fixed cell, 7 runs (34 atoms, 98 k-points): from 32 s (4 steps) to 63 s (6 steps) on 16 vCPUs (AMD EPYC), summing to 5.2 min.", "r²SCAN single point with band energies, 3 runs (34 atoms, 25 k-points): from 19 s (bands at 32 k-points) to 20 s (bands at 33 k-points) on 16 vCPUs (AMD EPYC), summing to 58 s.", "Together these used 98 vCPU-minutes."]}}